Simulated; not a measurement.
{"formula": "Pd4Ag4Au", "space_group": "I4/mmm", "property": "electric field gradients and quadrupole couplings", "method": {"name": "r²SCAN", "program": "our DFT code", "known_error": "These runs use's own PAW data, which differ from the ground state's."}, "notes": ["The gradients are for atoms at rest. Vzz is the tensor's principal value of largest size. A coupling is the size of eQVzz/h, for the isotope's tabulated quadrupole moment Q (Stone, IAEA, INDC(NDS)-0833, 2021).", "Spin–orbit coupling is left out, which can move the gradients at and beside Au. In our tests it moved some heavy elements' by next to nothing, and Bi's in Bi₂Se₃ by over half."], "caution": "Some of these results are doubtful; see the notes after them.", "values": {"sites": {"Pd": {"Vzz_1e21_V_per_m2": 0.89, "asymmetry": 0.15, "isotope": "105Pd", "quadrupole_coupling_size_MHz": 14.1, "highest_NQR_line_MHz": 4.22}, "Ag": {"Vzz_1e21_V_per_m2": 1.58, "asymmetry": 0.21}, "Au": {"Vzz_1e21_V_per_m2": 6.26, "asymmetry": 0.0, "Vzz_axis": "along c", "isotope": "197Au", "quadrupole_coupling_size_MHz": 82.8, "highest_NQR_line_MHz": 41.4}}}, "structure": {"cell": {"a": 8.462, "c": 4.063}, "sites": [["Pd", "8i", 0.3375, 0, 0], ["Ag", "8h", 0.3316, 0.3316, 0], ["Au", "2a", 0, 0, 0]], "relaxed_in": "r²SCAN", "starting_structure": "a calculated one from the Alexandria database"}, "ground_state": {"method": "r²SCAN", "program": "our DFT code", "energy_above_hull_meV_per_atom": 9, "magnetic_order": "none"}, "notes_on_the_results": {"notes": ["By Löwdin's projections in our DFT code, Au's d orbitals hold 9.78 electrons, and dxy + dx²−y² − (dxz + dyz)/2 − dz² is −0.01, with z along the axis of Vzz. These counts move charge from anions to cations, so they compare only between sites with like neighbours, and to about 0.03 electron. A positive imbalance makes Vzz more positive, but uneven p orbitals, which aren't counted, often outweigh it.", "The gradient at Pd is what is left of large parts that cancel. In our repeats of gradients over 0.3 × 10²¹ V/m² that passed our other checks, our DFT code's and VASP's sizes differed by over a quarter at 3 of 36 sites of Pd.", "The gradient at Au is less sure than the known error says. Those of linear gold(I) were 11 to 38% too small, and those of square-planar gold(III) up to 1.9 mm/s off, most of all where the measured one is near zero.", "At Pd and Ag, a coarser mesh of k-points may change the gradient by up to a quarter, or by 0.04 × 10²¹ V/m² where it is small."]}, "run_times": {"this_property": ["Our DFT code, r²SCAN single point with electric field gradients (9 atoms, 2,880 k-points): 3.0 min on 4 vCPUs (Intel Xeon).", "Our DFT code, r²SCAN single point with electric field gradients on a coarser k-mesh as a check (9 atoms, 1,296 k-points): 69 s on 4 vCPUs (Intel Xeon).", "Our DFT code, r²SCAN single point (9 atoms, 648 k-points): 26 s on 4 vCPUs (AMD EPYC).", "Together these used 18 vCPU-minutes."]}}